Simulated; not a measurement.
{"formula": "Cr3S4", "space_group": "C2/m", "property": "surface energy and work function", "of": {"face": "(0 0 1)", "terminations": ["half a plane of Cr, with S at 0.94 Å beneath it as cut", "half a plane of Cr, with S at 1.38 Å beneath it as cut"]}, "method": {"name": "r²SCAN on a slab", "program": "dft", "known_error": "In our r²SCAN tests on four faces of Fe and Ni, work functions were 0.25 to 1.0 eV too low, and Fe's mean surface energy matched measurement; other magnets' are untested."}, "notes": ["The slab was started in the crystal's magnetic order, and no other was tried at the face.", "The surface stress is rough: in our test on one face of a metal, it went from 0.8 to 1.9 N/m with the mesh and the thickness.", "The moments are sizes, for each element's outermost atoms, however deep those lie. Each is within a sphere whose radius is about 0.4 of its atom's shortest bond, so a change in that bond at the face changes the value by that alone.", "The cut leaves half of one plane on each side, and a face that ends in a whole plane can have very different values.", "The cut breaks 18.2 Cr–S (2.37 to 2.47 Å) and 2.3 Cr–Cr (2.93 Å) bonds per nm², for the two new faces together.", "The slab's two sides differ, so its energy and stress are their means, and any pair of numbers is in the order of the terminations.", "The slab is bare and stoichiometric. A learned potential (PET-OMat) chose its cut and starting positions, from which r²SCAN relaxed it, with its middle held. A reconstruction may have been missed, and no other thickness was tried.", "The remaining notes are on the crystal's structure and ground state.", "Without a U, r²SCAN can turn an insulating sulfide or selenide with moments into a metal, as r²SCAN did GaV₄S₈ in our tests, though most such metals had no gap in HSE06 either.", "r²SCAN can give a metal moments that are too large, or that the real one lacks, and can choose the wrong order.", "r²SCAN's large moments on Cr made several metals' volumes over 5% too large in our tests."], "caution": "The crystal's structure or ground state is in some doubt; see the notes after the results.", "values": {"mean_surface_energy_J_per_m2": 1.16, "work_function_eV": [4.66, 3.9], "mean_tensile_surface_stress_averaged_over_directions_N_per_m": 0.6, "outer_atoms_move_out_from_slab_middle_A": [{"Cr": -0.58}, {"Cr": -0.33}], "moment_within_spheres_of_topmost_atoms_μB": [{"Cr": 2.61}, {"Cr": 3.38}], "their_moment_within_spheres_in_the_crystal_μB": [{"Cr": 2.62}, {"Cr": 2.62}]}, "structure": {"cell": {"a": 12.664, "b": 3.47, "c": 5.966, "beta": 116.74}, "sites": [["Cr", "2a", 0, 0, 0], ["Cr", "4i", 0.2588, 0, 0.2795], ["S", "4i", 0.1241, 0, 0.4557], ["S", "4i", 0.3627, 0, 0.0195]], "relaxed_in": "r²SCAN", "starting_structure": "a calculated one from the Materials Project", "slab": {"atoms": 28, "thickness_A": 10.7, "surface_cell": {"a": 6.57, "b": 6.94, "gamma": 74.7}}}, "ground_state": {"method": "r²SCAN", "program": "dft", "energy_above_hull_meV_per_atom": 0, "magnetic_order": "antiferromagnetic"}, "notes_on_the_results": {"notes": ["Another cut of this face gives 1.05 J/m², as the mean of its two sides.", "Another cut of this face gives 1.47 J/m².", "The remaining notes are on the crystal's structure and ground state.", "Against the structure on which the magnetic orders were first compared, the lowest one's relaxation strains the crystal by up to 1.9% and shifts atoms by up to 0.07 Å."]}, "run_times": {"this_property": ["The learned potential PET-OMat, first guess at the structure, which DFT may not use (14 atoms): 9 s on 4 vCPUs (AMD EPYC).", "The learned potential PET-OMat, screening and relaxations of candidate slabs, 4 runs: from 29 s (at most 96 atoms, 1 face) to 2.9 min (at most 96 atoms, 14 faces) on 16 vCPUs (AMD EPYC), summing to 4.9 min.", "r²SCAN relaxation in a fixed cell, 5 runs (spin-polarised, cell with vacuum): from 42 s (28 atoms, 33 k-points, 6 steps) to 3.1 min (28 atoms, 36 k-points, 11 steps) on 16 vCPUs (AMD EPYC), summing to 8.1 min.", "r²SCAN single point, 9 runs (spin-polarised): from 38 s (28 atoms, 80 k-points, cell with vacuum) to 2.5 min (28 atoms, 72 k-points, cell with vacuum) on 16 vCPUs (AMD EPYC), summing to 12 min.", "Together these used 6.8 vCPU-hours.", "These runs were for 5 cuts of its faces together."]}}